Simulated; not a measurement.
{"formula": "TiNbAuAl", "space_group": "Pmmm", "property": "Bader charges", "method": {"name": "r²SCAN, with Bader's analysis of the density", "program": "our DFT code", "known_error": "In our tests on over 100 crystals, our DFT code's and VASP's mean charges of an element differed by 0.01 e in the median, and by about 0.3 e at most, in perchlorates, where our DFT code's match a calculation with all the electrons."}, "notes": ["A Bader charge is not an oxidation state: in a salt it's usually smaller, and in an alloy it also counts how the atoms share the space.", "Our own script averages the atoms' charges, and gives any maximum of the density on a bond between two like atoms of a non-metal or metalloid to those atoms.", "Electrons between the atoms, as in an electride, count as an atom's unless the density has a maximum there.", "The values leave out spin–orbit coupling."], "caution": "The crystal's structure or ground state is in some doubt; see the notes after the results.", "structure": {"cell": {"a": 3.796, "b": 4.113, "c": 4.24}, "sites": [["Ti", "1a", 0, 0, 0], ["Nb", "1f", 0.5, 0.5, 0], ["Au", "1d", 0.5, 0, 0.5], ["Al", "1g", 0, 0.5, 0.5]], "relaxed_in": "r²SCAN", "starting_structure": "a calculated one from the Alexandria database"}, "values": {"mean_charges_e": {"Ti": 1.23, "Nb": 0.31, "Au": -2.13, "Al": 0.6}, "mean_basin_volumes_Å3": {"Ti": 10.8, "Nb": 17.5, "Au": 25.6, "Al": 12.3}}, "ground_state": {"method": "r²SCAN", "program": "our DFT code", "energy_above_hull_meV_per_atom": 48, "magnetic_order": "antiferromagnetic"}, "notes_on_the_results": {"notes": ["The remaining notes are on the crystal's structure and ground state.", "DFT often gives a metal weak moments that the real one lacks, so this one's may not be real."]}, "run_times": {"this_property": ["Our DFT code, r²SCAN single point with Bader charges (8 atoms, 1,584 k-points, spin-polarised): 36 s on 16 vCPUs (AMD EPYC)."]}}